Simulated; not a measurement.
{"formula": "SrSe", "space_group": "Fm-3m", "property": "the optical frequencies, with the atoms that move in each", "method": {"name": "lattice dynamics at Γ, starting from the crystal as relaxed in vdW-DF3-opt2", "program": "VASP 6.6.1", "run_in": "vdW-DF3-opt2", "as_run": ["VASP calculated the vibrations at Γ from displacements in vdW-DF3-opt2, for the relaxed crystal."], "in_general": "The harmonic frequencies at the zone centre of the primitive cell are calculated in the ground state's own method and magnetic order, for a metal or an insulator. They leave out the longitudinal shift, anharmonicity and the rest of the zone, so they can't show that a crystal is stable. Against 15 or more crystals' measurements, r²SCAN's and HSE06's highest frequency was typically 2 or 3% off, more if soft. Our DFT code gives the force constants, or VASP the forces on displaced atoms, from which our own scripts take them. The scripts impose the crystal's symmetry and the acoustic sum rule, and find the modes."}, "notes": ["VASP calculated the vibrations at Γ from displacements in vdW-DF3-opt2, for the relaxed crystal."], "values": {"lowest_optical_vibration_at_Γ_in_cm⁻¹": 138, "highest_vibration_at_Γ_without_the_longitudinal_shift_in_cm⁻¹": 138}, "structure": {"cell": {"a": 6.228}, "sites": [["Sr", "4a", 0, 0, 0], ["Se", "4b", 0.5, 0.5, 0.5]], "relaxed_in": "vdW-DF3-opt2", "starting_structure": "a measured one from the Crystallography Open Database"}, "notes_on_the_results": {"notes": ["Optical vibrations at Γ in cm⁻¹: 138 (×3). Its kinetic energy is 53% Se and 47% Sr. In a polar crystal these are the transverse frequencies.", "Each element's frequency in cm⁻¹, if one of its atoms moved in every primitive cell, all in step, with the other atoms held, as a root mean square over sites and directions: Sr 95 and Se 100. The root mean square of all the frequencies at Γ, with the three acoustic ones as zero, is 98 cm⁻¹."]}, "run_times": {"this_calculation": ["VASP, vdW-DF3-opt2 forces in one displaced cell for Γ phonons, 2 runs (2 atoms, 6×6×6 k-mesh): 22 to 28 s each on 16 vCPUs."]}}